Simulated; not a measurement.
{"material": "amorphous SiO₂/largely crystalline HfO₂ with an oxide layer of 50% V and 50% Zr", "family": "dipole layers between amorphous silica and largely crystalline hafnia", "design": {"dopant": "V", "codopant": "Zr", "share": 50}, "added_cations_1e14_per_cm2": {"V": 3.63, "Zr": 3.63}, "method": "Learned potentials made this structure. NEP89 quenched the two films, and PET-MAD relaxed them, and then, with every mass set to 25 u, melted the middle of the stack at 5000 K, held it at 3200 K for 4.5 ps, cooled it to 1400 K in 9 ps and then to 100 K, and relaxed it. r²SCAN at 500 eV (PAW, Γ point, dipole correction) then relaxed it for up to 12 steps, towards 0.12 eV/Å. Atoms tagged 0 stayed where the potentials put them, and those tagged 2 moved as one body. The undoped stacks' and crystalline oxides' values were calculated beforehand in the DFT code, with the same PAW files. A threshold shift is the vacuum step of a blank, which is the same stack with a layer of HfO₂, less this stack's.", "check_against_measurements": "This method missed its check: for six elements, differences between mean shifts were 0.32 V off, where 0.25 was allowed and predicting no change gives 0.44. That supports a large change's direction, and not its size. The other quantities are unchecked. No measured shift was compared for V. No measured shift was compared for Zr.", "limits": "There is no silicon channel, gate metal or fixed charge, and the layer was put at the interface by hand. The potentials have no explicit long-range electrostatics. PET-MAD's energies favour large dipoles more than r²SCAN's do, so it probably exaggerates differences between layers. The slab's free faces can set its gap. The melt's height is fixed by an assumed volume for each oxide, which the added thickness mostly repeats.", "note": "This is one small glass. Its step scatters from glass to glass by 0.6 to 1.2 V, depending on the layer, so only the mean of many is a prediction. A state's shares are as the DFT code divides it among the atoms, and another division would give other shares.", "zero_of_the_shifts": "The blank only adds HfO₂ to HfO₂, which should shift nothing, yet its vacuum step lies 0.26 ± 0.05 V from that of the stack with no layer, for an unknown cause. So the zero of these shifts is unsure by about that much, and those from the blank were mostly more negative than the measured ones. This layer's mean shift is negative from the blank and positive from the stack with no layer, so the calculation doesn't show which way it moves a threshold.", "threshold_shift_of_all_cells_V": {"mean": -0.211, "standard_error": 0.069, "cells": 127, "mean_from_the_stack_with_no_layer": 0.052}, "r2SCAN": {"vacuum_step_hafnia_less_silica_eV": -1.293, "slab_gap_eV": 1.711, "highest_filled_state_shares": {"O": 0.94, "Si": 0.0, "Hf": 0.05, "Zr": 0.01, "V": 0.01}, "lowest_empty_state_shares": {"O": 0.25, "Si": 0.01, "Hf": 0.0, "Zr": 0.0, "V": 0.73}, "threshold_shift_V": 0.559, "largest_force_left_eV_per_angstrom": 0.077, "dopants": {"V": {"effective_coordination_number": 3.99, "oxygen_bond_angstrom": 1.72, "share_of_its_oxygens_on_Si": 0.33, "share_of_its_oxygens_on_Hf": 0.33}, "Zr": {"effective_coordination_number": 5.12, "oxygen_bond_angstrom": 2.052, "share_of_its_oxygens_on_Si": 0.2, "share_of_its_oxygens_on_Hf": 0.7}}, "Si_O_Si_bridges": 42, "oxygens_on_one_Si": 12, "O_O_bonds": 0}, "structure_from_the_learned_potentials": {"cell_angstrom": [10.5, 10.5, 30.0], "elements": "O O Si O O O O O O O Si O O O Si Si O O Si Si O O Si Si O O Si O Si Si O Si Si Si Si Si O Si Si O Si O Si O O O O O Si O O O O O O Si O O O O O O O Si O O Si O O O O O O Hf Hf Hf O O O Hf O O O O O Hf O O O Hf Hf Hf O O O Hf O O O O O Hf O O O O O O O Hf O O O O Hf O Hf O O Hf Hf O O O Hf O O O O O Hf O Hf Hf Hf Hf O Hf O O O Hf O Hf Zr O O O Zr O O O O V Zr O O O V O V O O O O O O Zr V O", "tags": "10100010110100101111011010000011100011111111101011110000100000100001011122112221211122111112122221211212212122121111121221112222222111121112222111111111111111111111111111", "positions_angstrom": [[8.365, 8.657, 10.245], [10.096, 2.97, 6.286], [0.011, 0.547, 11.302], [10.276, 7.886, 8.409], [8.275, 9.634, 7.766], [0.673, 5.413, 7.528], [8.266, 4.399, 10.772], [6.567, 9.819, 5.621], [1.117, 6.131, 9.902], [10.08, 7.382, 17.464], [7.968, 6.648, 6.635], [7.007, 0.498, 14.87], [10.433, 0.871, 7.83], [6.603, 4.826, 8.627], [6.127, 7.674, 13.384], [10.237, 1.318, 6.276], [6.491, 6.538, 14.507], [9.271, 10.236, 12.004], [5.094, 0.16, 11.804], [1.858, 6.235, 11.309], [8.426, 7.992, 5.779], [6.629, 10.305, 11.44], [4.16, 4.112, 11.902], [3.906, 7.888, 8.185], [3.172, 5.312, 11.476], [9.047, 0.356, 5.651], [1.273, 0.52, 8.661], [5.052, 3.951, 6.805], [8.095, 9.594, 6.153], [8.754, 8.41, 8.718], [5.56, 4.186, 11.077], [4.04, 8.065, 11.32], [3.469, 1.929, 10.068], [2.573, 0.771, 6.122], [4.541, 2.48, 7.256], [5.128, 10.182, 6.286], [2.478, 7.702, 11.49], [1.304, 0.719, 14.043], [7.943, 9.37, 11.631], [7.517, 8.299, 12.776], [6.803, 4.046, 10.046], [5.212, 7.176, 12.076], [0.55, 2.079, 17.662], [3.323, 2.839, 11.37], [0.774, 5.962, 12.49], [2.347, 10.496, 7.557], [5.003, 1.082, 13.129], [4.578, 6.407, 8.036], [8.927, 3.052, 10.03], [9.883, 1.999, 10.816], [4.107, 9.44, 12.131], [7.384, 2.515, 9.684], [7.896, 7.128, 8.204], [5.435, 1.147, 6.968], [3.135, 2.264, 6.46], [9.962, 4.317, 7.248], [4.345, 3.988, 13.52], [4.354, 2.448, 8.863], [2.32, 7.533, 7.946], [6.473, 6.124, 6.278], [8.878, 5.3, 6.525], [1.109, 0.936, 5.441], [4.26, 8.292, 9.723], [0.96, 6.769, 8.421], [9.624, 3.639, 8.695], [4.681, 8.892, 7.171], [5.628, 5.337, 7.428], [1.997, 1.733, 9.446], [3.78, 10.468, 5.362], [4.074, 5.778, 19.001], [1.227, 0.636, 12.395], [0.614, 10.249, 9.975], [5.758, 5.713, 22.627], [7.012, 2.211, 24.209], [0.693, 2.311, 20.599], [8.38, 0.617, 19.315], [8.481, 5.715, 22.814], [5.758, 2.212, 22.627], [5.72, 0.462, 24.584], [3.496, 8.636, 15.282], [5.719, 7.468, 24.583], [1.789, 7.438, 20.15], [4.456, 2.256, 18.943], [5.835, 4.86, 16.587], [0.466, 3.964, 24.575], [9.597, 7.464, 23.102], [1.533, 5.377, 18.394], [8.562, 4.337, 16.842], [7.361, 9.353, 18.906], [3.154, 7.626, 18.648], [0.483, 9.092, 17.006], [7.014, 9.21, 24.209], [9.998, 3.932, 21.055], [3.233, 2.214, 22.823], [5.761, 9.208, 22.625], [9.595, 3.963, 23.101], [0.466, 0.463, 24.576], [6.651, 4.782, 19.132], [8.482, 9.212, 22.815], [4.782, 3.943, 21.019], [7.029, 7.299, 20.329], [4.345, 7.466, 23.113], [9.832, 7.572, 20.85], [8.162, 7.462, 24.632], [2.907, 3.964, 24.635], [4.562, 7.526, 20.975], [5.719, 3.966, 24.584], [1.973, 2.053, 18.514], [8.16, 3.964, 24.627], [1.757, 9.212, 24.209], [10.024, 2.088, 18.944], [0.465, 7.463, 24.576], [4.647, 7.375, 16.632], [2.252, 8.004, 16.836], [5.613, 5.779, 20.459], [9.391, 9.332, 15.812], [5.751, 2.146, 20.558], [0.508, 5.708, 22.619], [4.42, 9.212, 18.975], [1.759, 5.711, 24.207], [7.014, 5.714, 24.208], [0.296, 0.691, 16.913], [4.505, 0.463, 20.933], [4.313, 10.43, 15.902], [9.596, 0.464, 23.103], [3.23, 9.216, 22.823], [2.906, 0.464, 24.638], [3.231, 5.715, 22.821], [0.505, 2.211, 22.621], [8.162, 0.462, 24.63], [4.346, 0.464, 23.114], [9.785, 0.475, 20.954], [8.584, 7.628, 18.948], [0.659, 9.253, 20.458], [5.949, 9.1, 20.43], [4.347, 3.966, 23.112], [0.534, 3.395, 16.797], [3.093, 4.019, 18.677], [5.156, 2.402, 15.441], [0.507, 9.209, 22.621], [8.478, 2.213, 22.815], [1.759, 2.213, 24.207], [2.905, 7.464, 24.636], [0.526, 5.652, 20.379], [3.274, 0.479, 19.291], [9.494, 5.666, 19.105], [7.371, 2.429, 19.482], [1.988, 4.298, 14.335], [10.276, 5.296, 17.18], [6.967, 0.396, 20.787], [2.529, 1.808, 14.523], [2.676, 6.998, 14.27], [3.29, 3.767, 16.518], [5.36, 0.843, 14.854], [7.096, 3.504, 17.684], [1.764, 9.83, 14.81], [1.875, 9.544, 18.699], [7.318, 7.028, 17.311], [3.379, 3.275, 14.903], [8.027, 1.43, 17.305], [1.413, 5.885, 14.13], [5.238, 8.712, 14.246], [9.844, 9.424, 18.869], [4.38, 0.689, 10.48], [1.975, 3.911, 20.385], [10.351, 1.313, 14.408], [0.217, 6.087, 15.271], [8.911, 0.652, 15.636], [6.111, 6.481, 16.268], [1.862, 0.536, 20.734]]}, "structure_after_r2SCAN": {"cell_angstrom": [10.5, 10.5, 30.0], "elements": "O O Si O O O O O O O Si O O O Si Si O O Si Si O O Si Si O O Si O Si Si O Si Si Si Si Si O Si Si O Si O Si O O O O O Si O O O O O O Si O O O O O O O Si O O Si O O O O O O Hf Hf Hf O O O Hf O O O O O Hf O O O Hf Hf Hf O O O Hf O O O O O Hf O O O O O O O Hf O O O O Hf O Hf O O Hf Hf O O O Hf O O O O O Hf O Hf Hf Hf Hf O Hf O O O Hf O Hf Zr O O O Zr O O O O V Zr O O O V O V O O O O O O Zr V O", "tags": "10100010110100101111011010000011100011111111101011110000100000100001011122112221211122111112122221211212212122121111121221112222222111121112222111111111111111111111111111", "positions_angstrom": [[8.377, 8.703, 10.23], [10.096, 2.97, 6.286], [0.04, 0.574, 11.289], [10.276, 7.886, 8.409], [8.275, 9.634, 7.766], [0.673, 5.413, 7.528], [8.277, 4.398, 10.771], [6.567, 9.819, 5.621], [1.105, 6.124, 9.891], [10.192, 7.675, 17.366], [7.968, 6.648, 6.635], [7.044, 0.648, 14.69], [10.433, 0.871, 7.83], [6.603, 4.826, 8.627], [6.188, 7.703, 13.301], [10.237, 1.318, 6.276], [6.543, 6.533, 14.381], [9.299, 10.276, 12.001], [5.098, 0.197, 11.789], [1.887, 6.277, 11.262], [8.426, 7.992, 5.779], [6.638, 10.332, 11.461], [4.17, 4.154, 11.867], [3.906, 7.888, 8.185], [3.193, 5.349, 11.399], [9.047, 0.356, 5.651], [1.273, 0.52, 8.661], [5.052, 3.951, 6.805], [8.095, 9.594, 6.153], [8.754, 8.41, 8.718], [5.579, 4.207, 11.066], [4.065, 8.116, 11.288], [3.462, 1.94, 10.064], [2.573, 0.771, 6.122], [4.541, 2.48, 7.256], [5.128, 10.182, 6.286], [2.502, 7.747, 11.406], [1.342, 0.889, 13.987], [7.975, 9.414, 11.617], [7.591, 8.3, 12.722], [6.817, 4.054, 10.042], [5.248, 7.226, 12.01], [0.541, 2.398, 17.464], [3.339, 2.863, 11.362], [0.81, 6.053, 12.456], [2.347, 10.496, 7.557], [4.983, 1.21, 13.048], [4.578, 6.407, 8.036], [8.928, 3.055, 10.025], [9.897, 2.018, 10.805], [4.111, 9.475, 12.146], [7.385, 2.519, 9.685], [7.896, 7.128, 8.204], [5.435, 1.147, 6.968], [3.135, 2.264, 6.46], [9.962, 4.317, 7.248], [4.368, 4.118, 13.481], [4.354, 2.448, 8.863], [2.32, 7.533, 7.946], [6.473, 6.124, 6.278], [8.878, 5.3, 6.525], [1.109, 0.936, 5.441], [4.295, 8.343, 9.697], [0.96, 6.769, 8.421], [9.624, 3.639, 8.695], [4.681, 8.892, 7.171], [5.628, 5.337, 7.428], [1.991, 1.744, 9.441], [3.78, 10.468, 5.362], [4.035, 6.11, 18.82], [1.284, 0.687, 12.349], [0.626, 10.247, 9.974], [5.698, 6.047, 22.402], [6.953, 2.545, 23.984], [0.643, 2.629, 20.39], [8.37, 0.909, 19.095], [8.421, 6.049, 22.589], [5.699, 2.546, 22.402], [5.661, 0.796, 24.359], [3.599, 8.794, 15.198], [5.659, 7.802, 24.358], [1.735, 7.749, 20.001], [4.464, 2.55, 18.735], [5.766, 5.093, 16.526], [0.406, 4.298, 24.35], [9.537, 7.798, 22.877], [1.43, 5.507, 18.314], [8.504, 4.618, 16.658], [7.345, 9.659, 18.685], [3.198, 7.984, 18.634], [0.586, 9.367, 16.798], [6.955, 9.544, 23.984], [9.93, 4.246, 20.826], [3.173, 2.548, 22.598], [5.701, 9.542, 22.4], [9.535, 4.297, 22.876], [0.407, 0.797, 24.351], [6.58, 4.973, 19.0], [8.423, 9.546, 22.59], [4.648, 4.265, 20.753], [6.984, 7.618, 20.095], [4.285, 7.8, 22.888], [9.776, 7.905, 20.633], [8.102, 7.796, 24.407], [2.847, 4.298, 24.41], [4.487, 7.878, 20.692], [5.659, 4.3, 24.359], [1.935, 2.418, 18.374], [8.1, 4.298, 24.402], [1.698, 9.546, 23.984], [9.99, 2.406, 18.724], [0.405, 7.797, 24.351], [4.756, 7.616, 16.512], [2.365, 8.237, 16.755], [5.601, 6.096, 20.232], [9.435, 9.584, 15.663], [5.754, 2.487, 20.342], [0.449, 6.042, 22.394], [4.445, 9.611, 18.764], [1.699, 6.045, 23.982], [6.954, 6.048, 23.983], [0.336, 0.975, 16.759], [4.481, 0.824, 20.734], [4.373, 10.612, 15.755], [9.536, 0.798, 22.878], [3.171, 9.55, 22.598], [2.846, 0.798, 24.413], [3.171, 6.049, 22.596], [0.446, 2.545, 22.396], [8.102, 0.796, 24.405], [4.287, 0.798, 22.889], [9.746, 0.802, 20.74], [8.6, 7.959, 18.735], [0.618, 9.588, 20.253], [5.946, 9.438, 20.208], [4.287, 4.3, 22.887], [0.463, 3.67, 16.543], [3.134, 4.302, 18.714], [5.246, 2.606, 15.397], [0.448, 9.543, 22.396], [8.419, 2.547, 22.59], [1.7, 2.547, 23.982], [2.845, 7.798, 24.411], [0.447, 5.957, 20.181], [3.248, 0.819, 19.109], [9.394, 5.972, 18.921], [7.391, 2.708, 19.279], [2.038, 4.518, 14.356], [10.23, 5.556, 17.046], [6.943, 0.715, 20.572], [2.55, 1.982, 14.466], [2.721, 7.203, 14.163], [3.31, 3.92, 16.483], [5.415, 1.064, 14.76], [7.069, 3.719, 17.475], [1.758, 10.013, 14.809], [1.884, 9.847, 18.542], [7.4, 7.243, 17.118], [3.395, 3.454, 14.884], [8.009, 1.694, 17.091], [1.45, 6.091, 14.084], [5.354, 8.758, 14.182], [9.839, 9.761, 18.657], [4.36, 0.684, 10.463], [1.964, 4.197, 20.351], [10.398, 1.545, 14.256], [0.236, 6.391, 15.171], [8.94, 0.886, 15.459], [6.157, 6.668, 16.129], [1.827, 0.858, 20.55]]}, "run_times": ["melt and quench of 2 cells with the learned potential PET-MAD, 64 runs (170 atoms): 2,926 to 6,431 s each on 4 vCPUs (AMD EPYC, Intel Xeon).", "r²SCAN relaxation, 128 runs (170 atoms): 110 to 1,240 s each on 16 vCPUs (AMD EPYC, Intel Xeon).", "HSE06 single point, 3 runs (170 atoms): 637 to 2,384 s each on 16 vCPUs (AMD EPYC, Intel Xeon)."]}